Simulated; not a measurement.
{"formula": "V2MnNiIr2Al2", "space_group": "P-4m2", "property": "magnetic moments under pressure", "method": {"name": "r²SCAN, from cells of slightly less and more volume with the shape and atoms relaxed, at 0 K", "program": "dft", "known_error": "In our tests of r²SCAN on three strongly magnetic metals, the net moment's fall with pressure was within 12% of the measured one in two of them, but three times too small in YFe₂, and in 29 crystals whose d ln m/d ln V was 1 or more, another meta-GGA found no magnetic order in half, and typically differed by a factor of two in the rest."}, "notes": ["The values leave out spin–orbit coupling.", "The remaining notes are on the crystal's structure and ground state.", "r²SCAN can give a metal moments that are too large, or that the real one lacks, and can choose the wrong order."], "caution": "Some of these results are doubtful; see the notes after them.", "structure": {"cell": {"a": 4.115, "c": 6.258}, "sites": [["V", "2g", 0, 0.5, 0.2404], ["Mn", "1a", 0, 0, 0], ["Ni", "1c", 0.5, 0.5, 0.5], ["Ir", "1b", 0.5, 0.5, 0], ["Ir", "1d", 0, 0, 0.5], ["Al", "2g", 0, 0.5, 0.7384]], "relaxed_in": "r²SCAN", "starting_structure": "a calculated one from the Open Quantum Materials Database"}, "values": {"log_moment_slope_with_log_volume": null, "hydrostatic_bulk_modulus_GPa": null}, "ground_state": {"method": "r²SCAN", "program": "dft", "energy_above_hull_meV_per_atom": 91, "magnetic_order": "ferrimagnetic"}, "notes_on_the_results": {"notes": ["Under pressure the cell's shape doesn't follow smoothly, so the numbers that follow may be far off, and don't count as results. With 2% less and more volume (steps of 0.02 in ln V), and the shape and atoms relaxed, in the same magnetic order, the pressure changes by +2.57 and −3.98 GPa, which is a bulk modulus of 164 GPa. Each 1% of volume changes a by 0.95% and c by −0.90%. The integral of the spin density's size, which is 0.85 μB per atom, changes by −12.44% when squeezed and by +6.40% when stretched. Those make no single slope, as where the spin state changes. The squeezed side alone gives a d ln m/d ln V of 6.22 and the stretched side 3.20, and neither counts as a result.", "Its elastic constants didn't settle whether the structure is mechanically stable, and these results are for it with its symmetry kept."]}, "run_times": {"this_property": ["r²SCAN relaxation in a fixed cell, 7 runs (8 atoms, 810 k-points, spin-polarised): from 9 s (1 step) to 47 s (4 steps) on 16 vCPUs, summing to 3.0 min."]}}